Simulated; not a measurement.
{"formula": "Li2La3In4", "space_group": "C2/m", "property": "relaxed structure and formation energy", "method": {"name": "r²SCAN", "program": "dft", "known_error": "On alloys and other crystals with few anions or none in our tests, it missed measured formation enthalpies by 0.05 eV per atom and volumes by 1.5% on average. Its competing phases and elements may have used any of our builds. Put on one zero, their energies agreed within 0.13 meV per atom in nine of ten, but about one magnetic run in fifty ended in another state."}, "notes": ["A learned potential took the relaxation's first steps, and DFT finished it. No distortion of lower symmetry was looked for, except any that an order of spins or orbitals brings, so the crystal may be unstable against one.", "The hull is built from a list of measured and predicted phases of these elements, in the same method. Most of those were relaxed by a learned potential and then loosely by DFT, which in a few left the potential's cell as it was.", "A label such as La1 counts that element's sites, in the structure's order.", "The formation energy is relative to bcc Li, double hcp La and tetragonal In.", "Our list of phases has no other structure of this formula, so none was compared."], "caution": "Some of these results are doubtful; see the notes after them.", "values": {"formation_energy_eV_per_atom": -0.57, "energy_above_hull_meV_per_atom": 3, "cohesive_energy_eV_per_atom": 3.3, "band_gap_eV": 0.0, "states_at_fermi_level_per_eV_per_atom": 0.23, "unenhanced_sommerfeld_coefficient_mJ_per_K2_per_mol_of_atoms": 0.53, "density_g_per_cm3": 5.99, "volume_Å3_per_atom": 27.39, "magnetic_order": "antiferromagnetic", "kind_of_order_is_decided_in_this_method": false, "net_moment_μB_per_formula_unit": 0.0, "dimensions_of_bonding": 3, "is_polar": false, "nearest_neighbours_Å": {"Li–In": 2.89, "La–In": 3.36}, "neighbours": {"Li": "3 In (2 at 2.89 and 1 at 2.91 Å) and 6 La at 3.39 to 3.50 Å", "La1": "8 In (2 at 3.36, 2 at 3.42 and 4 at 3.54 Å), 4 Li at 3.39 Å and 2 La at 3.71 Å", "La2": "8 In at 3.37 to 3.78 Å, 4 Li (1 at 3.43, 1 at 3.46 and 2 at 3.50 Å) and 2 La at 3.71 Å", "In1": "2 Li at 2.89 Å, 2 In at 3.00 and 3.26 Å and 6 La at 3.36 to 3.54 Å", "In2": "1 Li at 2.91 Å, 3 In (2 at 3.03 and 1 at 3.26 Å) and 6 La at 3.37 to 3.78 Å [1 more Li at 3.76 Å]"}, "lowest_mixture_of_other_formulas": [{"formula": "LiLaIn2", "space_group": "Pnma", "share_of_atoms": 0.444, "formation_energy_eV_per_atom": -0.591, "structure_is_by_analogy": true}, {"formula": "LaIn", "space_group": "I4/mmm", "share_of_atoms": 0.333, "formation_energy_eV_per_atom": -0.66, "structure_is_from": "our own calculations"}, {"formula": "Li2LaIn", "space_group": "Fm-3m", "share_of_atoms": 0.222, "formation_energy_eV_per_atom": -0.405, "structure_is_from": "the Materials Project"}], "energy_above_that_mixture_meV_per_atom": 3}, "structure": {"cell": {"a": 11.462, "b": 5.042, "c": 9.58, "beta": 117.05}, "sites": [["Li", "4i", 0.4048, 0, 0.7341], ["La", "2a", 0, 0, 0], ["La", "4i", 0.3283, 0, 0.3435], ["In", "4i", 0.036, 0, 0.368], ["In", "4i", 0.261, 0, 0.9186]], "relaxed_in": "r²SCAN", "before_relaxation": {"source": "a calculated one from the Alexandria database", "space_group": "C2/m", "cell": {"a": 11.444, "b": 5.064, "c": 9.576, "beta": 117.58}, "sites": [["Li", "4i", 0.4034, 0, 0.7332], ["La", "2a", 0, 0, 0], ["La", "4i", 0.3298, 0, 0.343], ["In", "4i", 0.0395, 0, 0.3697], ["In", "4i", 0.2647, 0, 0.9214]]}}, "notes_on_the_results": {"notes": ["The states at the Fermi level are averaged over about 0.1 eV. Its bands overlap so little that this average may be what gives it most of them, so they and the Sommerfeld coefficient are only rough.", "The relaxed crystal is itself among the listed phases, one from Alexandria.", "The magnetic order is undecided, since the lowest states are too close to rank with confidence. DFT often gives a metal weak moments that the real one lacks, so this one's may not be real.", "It has no gap, as the valence and conduction bands overlap, by at least 0.20 eV."]}, "run_times": {"relaxation_and_ground_state": ["The learned potential PET-MAD, first guess at the structure, which DFT may not use (9 atoms): 10 s on 4 vCPUs (AMD EPYC).", "r²SCAN single point, 2 runs (9 atoms): 12 s (144 k-points, light settings) and 16 s (50 k-points, spin-polarised) on 4 vCPUs (Intel Xeon).", "r²SCAN single point, 12 runs (spin-polarised): from 10 s (9 atoms, 162 k-points, light settings) to 55 s (9 atoms, 400 k-points) on 16 vCPUs, summing to 5.6 min.", "r²SCAN relaxation, 3 runs (spin-polarised): from 35 s (9 atoms, 192 k-points, 6 steps) to 56 s (18 atoms, 96 k-points, 5 steps) on 16 vCPUs, summing to 2.1 min.", "r²SCAN single point with band energies, 2 runs (18 atoms, 200 k-points, spin-polarised): 2.3 min (bands at 38 k-points) and 2.5 min (bands at 138 k-points) on 16 vCPUs (Intel Xeon).", "Together these used 3.4 vCPU-hours."]}}